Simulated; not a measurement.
{"reaction": "Al(NMe2)3 → AlH(NMe2)2 + MeN=CH2", "what": "β-Hydride elimination from NMe2 in tris(dimethylamido)aluminium, in the gas", "ligands": {"NMe2": "dimethylamido"}, "about": "Each species is calculated as one uncharged molecule in vacuum, in its lowest form found, whatever its form in a real solid, liquid or vapour. Molecules are chosen to fill series, and some have never been made.", "series": ["β-Hydride elimination from NMe2 in M(NMe2)3, in the gas", "β-Hydride elimination from X in AlX3, in the gas", "β-Hydride elimination from NMe2 in Al(NMe2)Z2, in the gas"], "method": {"program": "The DFT code, in Gaussian basis sets, with all electrons and scalar relativity (X2C).", "structures": "Shapes, conformers and spins were searched with the learned potential OrbMol-v2. The lowest few of each spin were then relaxed in PBE0-D3(BJ), which also gave the harmonic vibrations. That used x2c-TZVPPall on C and H, and the energies' basis on other atoms.", "energies": "Single points on those structures, each with a search for lower electronic states, in x2c-TZVPPall (quadruple zeta from K on) with added diffuse functions, and with no counterpoise correction. Open shells are unrestricted, and so is a singlet where that lowers it. Each species has the spin that is lowest in ωB97M-V, which is the main method. ωB97M(2) is a double hybrid.", "CCSD(T)": "On restricted Hartree–Fock orbitals, in x2c-TZVPPall, plus MP2's change on going to x2c-QZVPPall with added diffuse functions. Hf to Hg instead have cc-pwCVTZ-PP and cc-pwCVQZ-PP, with core potentials. The valence is correlated, with any shells just under it, and the rest is frozen. It isn't extrapolated to a complete basis.", "thermal_terms": "An ideal gas at 1 bar, of rigid rotors with PBE0-D3(BJ)'s unscaled harmonic vibrations. The entropy of modes under about 100 cm⁻¹ is damped by Grimme's formula. Only one conformer counts, so entropies and free energies of floppy molecules are rough. All the methods share these terms, and the spin–orbit shift.", "charges_and_bond_orders": "Intrinsic charges and spin populations come from the DFT code's own form of intrinsic atomic orbitals, and bond orders are Wiberg–Mayer indices in similar orbitals.", "spin_orbit_coupling": "Only degenerate radicals' first-order lowering is counted, from their PBE0 orbitals, or for a free atom from the DFT code's built-in PBE atom."}, "check_against_measurements": "This kind of step is unchecked, as the check had no such case. On 16 measured enthalpies of reductive elimination (of H2, CH4, SiH4 or a halogen, mostly from groups 13 and 14), ωB97M-V is off by a mean of 11 kJ/mol (3.7%), and passes the marks that were set beforehand.", "check_of_the_search": "Of 139 random reactions that were searched again, with 2.5 times the effort and other random starts, 0 of 263 species and 2 of 32 saddles came out over 4 kJ/mol lower. The largest fall in a barrier was 41 kJ/mol (13%). The reaction enthalpies moved by a mean of 0.1 kJ/mol (0.04%). That leaves out 1 whose repeat hadn't ended.", "products_less_reactants": {"enthalpy_at_298_K_kJ_per_mol": {"ωB97M-V": 168.2, "PBE0-D3(BJ)": 175.9, "r²SCAN-D4": 172.1, "ωB97M(2)": 166.0, "CCSD(T)": 164.9}, "agreement": "The 5 values agree on its sign. They span 11 kJ/mol, or 7% of ωB97M-V's.", "its_parts_kJ_per_mol": {"ωB97M-V electronic energy": 186.4, "spin–orbit shift": 0.0, "PBE0-D3(BJ) zero-point energy": -19.1, "heating to 298 K": 0.9}, "PBE0-D3(BJ)_entropy_at_298_K_J_per_mol_K": 184, "ωB97M-V_Gibbs_energy_at_1_bar_kJ_per_mol": {"298 K": 113, "500 K": 75, "700 K": 36}, "D3(BJ)_dispersion's_part_of_PBE0's_value_kJ_per_mol": 15.2}, "barrier": {"path": "One step, in the reactant's spin, in which a hydrogen moves from the ligand's β carbon to the centre, through a four-membered ring. No other mechanism was searched, and one may be faster.", "search": "It's the lowest found in 32 tries with the learned potential OrbMol-v2, refined in PBE0-D3(BJ). Only the potential's own saddle, which lies close by, was followed downhill to both sides.", "check_against_measurements": "This reaction counts as unchecked, as the check had too few cases like it. A check on 9 measured activation energies (of β-hydride elimination from alkyls of B, Al and Ga, and of the decay of SiH4, Si2H6 and GeH4) missed its marks, as only 5 gave a saddle in PBE0. With ωB97M-V added for such saddles, 9 of the same cases give one, and ωB97M-V is off by a mean of 10 kJ/mol (6.3%), and most on Si2H6, whose saddle lies under its products. Its changes between like molecules are 83% off, and too few are clear for a verdict.", "from_the_separate_reactants_to_the_saddle_without_tunnelling": {"enthalpy_at_298_K_kJ_per_mol": {"ωB97M-V": 181.4, "PBE0-D3(BJ)": 174.6, "r²SCAN-D4": 165.7, "ωB97M(2)": 185.0, "CCSD(T)": 184.5}, "agreement": "The 5 values agree on its sign. They span 19 kJ/mol, or 11% of ωB97M-V's.", "its_parts_kJ_per_mol": {"ωB97M-V electronic energy": 198.3, "spin–orbit shift": 0.0, "PBE0-D3(BJ) zero-point energy": -16.5, "heating to 298 K": -0.3}, "PBE0-D3(BJ)_entropy_at_298_K_J_per_mol_K": 14, "ωB97M-V_Gibbs_energy_at_1_bar_kJ_per_mol": {"298 K": 177, "500 K": 176, "700 K": 175}, "D3(BJ)_dispersion's_part_of_PBE0's_value_kJ_per_mol": -1.8}, "saddle_in_PBE0-D3(BJ)": {"imaginary_wavenumber_cm⁻¹": 491, "breaking": [{"bond": "C–H", "length_Å": 1.823, "order": 0.24}, {"bond": "Al–N", "length_Å": 1.999, "order": 0.4}], "forming": [{"bond": "Al–H", "length_Å": 1.71, "order": 0.5}], "moving_hydrogen's_intrinsic_charge_e": -0.23, "centre's_intrinsic_charge_e": 1.09, "atoms_Å": "Al 0.000 0.000 0.000; C 1.278 2.551 -0.333; N 0.997 1.402 0.481; C 1.719 1.412 1.726; H 0.679 2.534 -1.246; H 1.051 3.488 0.198; H 2.338 2.608 -0.633; H 2.811 1.394 1.580; H 1.452 0.544 2.334; H 1.492 2.311 2.318; C -1.171 -2.271 1.313; N -1.013 -0.848 1.200; C -1.873 -0.124 2.098; H -0.480 -2.791 0.646; H -2.194 -2.600 1.070; H -0.962 -2.622 2.335; H -1.687 -0.398 3.147; H -1.709 0.953 2.009; H -2.940 -0.314 1.902; C 0.108 -1.190 -1.936; N 1.041 -1.359 -1.032; C 2.395 -0.991 -1.403; H -0.872 -1.622 -1.756; H 0.334 -0.933 -2.973; H -0.677 0.402 -1.518; H 3.093 -1.668 -0.911; H 2.548 -1.059 -2.485; H 2.630 0.026 -1.075"}}, "rates": {"method": "Transition-state theory for this one path, with no tunnelling or recrossing. It's capped where the step or its reverse would outrun the collisions of hard spheres 5 Å across. It's the forward rate alone, in the high-pressure limit, so a small molecule at a reactor's pressure can be far slower, and a surface far faster. The rates aren't checked against measurements, and an error of 10 kJ/mol changes one 8-fold at 300 °C. The methods share their entropies, whose error can be tenfold too, and isn't in the spread.", "200 °C": {"log10_of_the_rate_per_s": {"ωB97M-V": -6.4, "PBE0-D3(BJ)": -5.7, "r²SCAN-D4": -4.7, "ωB97M(2)": -6.8, "CCSD(T)": -6.8}, "spread_across_methods_in_powers_of_ten": 2.1, "in_ωB97M-V": {"set_by": "the saddle", "ΔH_kJ_per_mol": 181, "log10_of_the_prefactor_of_exp(−ΔH/RT)_per_s": 13.6}}, "300 °C": {"log10_of_the_rate_per_s": {"ωB97M-V": -2.9, "PBE0-D3(BJ)": -2.3, "r²SCAN-D4": -1.5, "ωB97M(2)": -3.2, "CCSD(T)": -3.2}, "spread_across_methods_in_powers_of_ten": 1.8, "in_ωB97M-V": {"set_by": "the saddle", "ΔH_kJ_per_mol": 181, "log10_of_the_prefactor_of_exp(−ΔH/RT)_per_s": 13.6}}, "400 °C": {"log10_of_the_rate_per_s": {"ωB97M-V": -0.4, "PBE0-D3(BJ)": 0.1, "r²SCAN-D4": 0.8, "ωB97M(2)": -0.7, "CCSD(T)": -0.7}, "spread_across_methods_in_powers_of_ten": 1.5, "in_ωB97M-V": {"set_by": "the saddle", "ΔH_kJ_per_mol": 181, "log10_of_the_prefactor_of_exp(−ΔH/RT)_per_s": 13.6}}}, "species": [{"species": "Al(NMe2)3", "name": "tris(dimethylamido)aluminium", "formula": "C6H18AlN3", "spin": "singlet", "starts_relaxed": {"by the learned potential": 32, "by DFT, until clearly higher": 1}, "in_PBE0-D3(BJ)": {"bonds_to_the_centre": [{"ligand": "NMe2", "count": 3, "distances_Å": {"Al–N": 1.777}, "bond_order": 0.85, "relaxed_force_constant_N_per_m": 375, "ligand's_intrinsic_charge_e": -0.4}], "angles_degrees": {"N–Al–N": [120]}, "centre's_charge_e": {"intrinsic": 1.19, "Bader": 2.43}, "dipole_moment_D": 0.0, "highest_filled_level_eV": -5.92, "orbital_gap_eV": 5.6, "zero_point_energy_kJ_per_mol": 648.9, "entropy_at_298_K_J_per_mol_K": 486, "strongest_harmonic_infrared_bands_[cm⁻¹,km/mol]": [[1029, 400], [1231, 190], [1321, 187], [2967, 694], [2996, 330]], "atoms_Å": "Al 0.000 0.000 0.000; C 1.503 2.391 -0.331; N 0.896 1.431 0.555; C 1.099 1.763 1.941; H 1.321 2.129 -1.375; H 1.102 3.402 -0.168; H 2.592 2.452 -0.187; H 2.169 1.818 2.192; H 0.647 1.013 2.593; H 0.659 2.738 2.199; C -1.662 -2.085 0.988; N -1.279 -0.697 1.018; C -2.052 0.061 1.967; H -1.052 -2.644 0.276; H -2.716 -2.215 0.698; H -1.541 -2.561 1.972; H -1.926 -0.313 2.994; H -1.758 1.113 1.960; H -3.127 0.018 1.740; C -0.565 -1.472 -2.366; N 0.383 -0.734 -1.573; C 1.678 -0.660 -2.200; H -0.244 -2.512 -2.528; H -0.702 -1.020 -3.359; H -1.543 -1.499 -1.881; H 2.385 -0.112 -1.574; H 2.099 -1.660 -2.377; H 1.634 -0.153 -3.176"}}, {"species": "AlH(NMe2)2", "name": "bis(dimethylamido)hydridoaluminium", "formula": "C4H13AlN2", "spin": "singlet", "starts_relaxed": {"by the learned potential": 32, "by DFT, until clearly higher": 1}, "in_PBE0-D3(BJ)": {"bonds_to_the_centre": [{"ligand": "H", "count": 1, "distances_Å": {"Al–H": 1.58}, "bond_order": 0.91, "relaxed_force_constant_N_per_m": 214, "ligand's_intrinsic_charge_e": -0.23}, {"ligand": "NMe2", "count": 2, "distances_Å": {"Al–N": 1.777}, "bond_order": 0.9, "relaxed_force_constant_N_per_m": 376, "ligand's_intrinsic_charge_e": -0.39}], "angles_degrees": {"H–Al–N": [119], "N–Al–N": [123]}, "centre's_charge_e": {"intrinsic": 1.0, "Bader": 2.35}, "dipole_moment_D": 0.84, "highest_filled_level_eV": -5.97, "orbital_gap_eV": 5.71, "zero_point_energy_kJ_per_mol": 450.6, "entropy_at_298_K_J_per_mol_K": 410, "strongest_harmonic_infrared_bands_[cm⁻¹,km/mol]": [[731, 175], [1027, 252], [1227, 154], [2973, 430], [3005, 204]], "atoms_Å": "Al 0.000 0.000 0.000; H -1.518 -0.389 0.204; C -0.175 2.227 1.701; N 0.588 1.524 0.698; C 1.805 2.216 0.363; H 0.378 2.317 2.647; H -0.428 3.245 1.375; H -1.111 1.706 1.915; H 2.323 1.726 -0.463; H 1.599 3.250 0.052; H 2.501 2.269 1.213; C 2.486 -1.117 -0.934; N 1.047 -1.104 -0.918; C 0.487 -2.141 -1.749; H 2.896 -0.393 -0.229; H 2.876 -2.105 -0.651; H 2.893 -0.886 -1.930; H 0.832 -3.138 -1.439; H -0.605 -2.138 -1.695; H 0.767 -2.015 -2.805"}}, {"species": "MeN=CH2", "name": "N-methylmethanimine", "formula": "C2H5N", "smiles": "C=NC", "spin": "singlet"}], "run_times": ["search over shapes, conformers and spins, with the learned potential OrbMol-v2, 3 runs (8 to 28 atoms): 23 to 255 s each on 4 vCPUs (AMD EPYC).", "PBE0-D3(BJ) relaxations and vibrations, in the DFT code (28 atoms): 111 s on 16 vCPUs (AMD EPYC).", "single points in four functionals, with PBE0's charges and bond orders, in the DFT code, 2 runs (28 atoms): 92 to 106 s each on 16 vCPUs (AMD EPYC).", "PBE0-D3(BJ) relaxations and vibrations, in the DFT code (20 atoms): 94 s on 8 vCPUs (AMD EPYC).", "single points in four functionals, with PBE0's charges and bond orders, in the DFT code (20 atoms): 68 s on 8 vCPUs (AMD EPYC).", "PBE0-D3(BJ) relaxations and vibrations, in the DFT code (8 atoms): 34 s on 4 vCPUs (AMD EPYC).", "single points in four functionals, with PBE0's charges and bond orders, in the DFT code (8 atoms): 23 s on 4 vCPUs (AMD EPYC).", "CCSD(T) in a triple-zeta basis, and MP2 in a quadruple-zeta one, in the DFT code, 2 runs (28 atoms): 29 to 30 s each on one H200.", "CCSD(T) in a triple-zeta basis, and MP2 in a quadruple-zeta one, in the DFT code (20 atoms): 227 s on 16 vCPUs (AMD EPYC).", "CCSD(T) in a triple-zeta basis, and MP2 in a quadruple-zeta one, in the DFT code (8 atoms): 6 s on 8 vCPUs (AMD EPYC).", "search for the saddle point, with the learned potential OrbMol-v2 (28 atoms): 1,154 s on 4 vCPUs (AMD EPYC).", "PBE0-D3(BJ) saddle search and vibrations, in the DFT code (28 atoms): 121 s on 16 vCPUs (AMD EPYC)."]}